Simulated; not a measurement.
{"material": "amorphous Ga₀.₈Al₀.₂O₁.₅ on GaN", "family": "amorphous insulators on GaN and silicon carbide", "design": {"channel": "GaN", "host": "Ga", "guest": "Al", "share": 0.2, "nitrogen": 0}, "what": "band alignment of amorphous Ga₀.₈Al₀.₂O₁.₅ on GaN(0001)", "method": "The line-up is the mean of 10 stacks in r²SCAN, and the insulator's edges are the median of 6 vibrating cells in dielectric-dependent PBE0. All were quenched with the learned potential PET-MAD. The channel's edges are HSE06's, with spin–orbit coupling. The code is our DFT code, but for the channel's lattice and spin–orbit shift and the permittivity, which are VASP's. The interfaces are abrupt, with no interlayer. A stack has a gap if r²SCAN gives it over 0.3 eV at its one k-point. The others are averaged in, and the barriers are unsound if they are the majority. The optical permittivity is from r²SCAN in VASP.", "check_against_measurements": {"summary": "Barriers for holes were compared with 18 photoemission values from three groups, mostly of simple oxides on GaN. A change of insulator within one group's values was 0.63 eV off, against 1.03 eV for predicting no change, but among the metal oxides alone it was hardly better than predicting no change. Barriers for electrons failed the same check (1.6 eV off, no better than no change), and oxynitrides, the interface's own dipole and the other properties are unchecked.", "properties": {"barrier for holes": {"bar": "missed, with an error in a change of 0.63 eV, where 0.5 was allowed and predicting no change gives 1.03", "least_change_taken_as_resolved": "0.65 eV"}}, "failed": {"barrier for electrons": "an error in a change of 1.63 eV, against a bar of 0.50 and 1.60 for predicting no change"}}, "known_limit": "Against 12 measured cases on GaN and SiC, ten of this method's conduction edges were within about 0.8 eV, as often high as low. MgO's was about 3 eV too low, and that of an oxide of Al and Ti 1.5 eV too high. So a change in the barrier for electrons between insulators was no better than predicting none.", "caveats": ["By our own rule, a cell is partly crystallised if its cations' strongest Bragg peak is over half a perfect crystal's. Glassy ones have 0.15 to 0.4 of it, and some lie between.", "The hybrid's gaps of these glasses can miss those of real films by about 2 eV either way. Silica's is 9.9 eV against a measured 8.9 (Afanas'ev and Stesmans, 2000), and MgO's barriers on GaN are 2.3 eV for holes and 0.1 for electrons, against a measured 1.2 and 2.8 (Supardan and colleagues, 2019)."], "against_photoemission": "This very pair wasn't compared. In the check's Ga₂O₃ on GaN, the insulator's conduction edge over the channel's valence edge is 0.38 eV below one group's measured value, and the barrier for holes is within 0.1 eV of one group's measured value. This design may miss by another amount.", "percent_of_stacks_with_a_gap": 100.0, "channel_gap_ev": 3.154, "values": {"electron_barrier_ev": 0.595, "hole_barrier_ev": 1.264, "insulator_gap_ev": 5.013, "density_g_cm3": 4.537, "optical_permittivity": 3.22}, "standard_errors_of_sampling": {"electron_barrier_ev": 0.128, "hole_barrier_ev": 0.124, "insulator_gap_ev": 0.098, "density_g_cm3": 0.034, "optical_permittivity": 0.023}, "partly_crystallised_but_counted_with_the_rest": {"stacks": "0 of 10", "cells_of_the_glass": "0 of 6"}, "definitions": "The barrier for holes is the channel's valence edge less the insulator's, and that for electrons is the insulator's conduction edge less the channel's. By our own rule, the glass's valence edge passes over one filled level for every 20 anions, which in oxides usually puts it 0.2 to 0.7 eV under the highest, and with nitrogen can put it further. Its conduction edge passes over up to as many empty levels that are spread over fewer than ten atoms.", "run_times": ["r²SCAN and HSE06 on the channel's crystal in our DFT code (4 atoms): 11 s on 16 vCPUs (Intel Xeon).", "melt, quench and vibrations of the glass with PET-MAD, 6 runs (125 atoms): 2,249 to 2,821 s each on 4 vCPUs (AMD EPYC).", "r²SCAN relaxation of the glass in our DFT code, 6 runs (125 atoms): 115 to 425 s each on 16 vCPUs (AMD EPYC, Intel Xeon).", "levels of the glass in our DFT code, once with HSE06 and twice with dielectric-dependent PBE0, 6 runs (125 atoms): 427 to 849 s each on 16 vCPUs (AMD EPYC, Intel Xeon).", "melt and quench of the insulator on the channel with PET-MAD, 10 runs (302 atoms): 1,309 to 2,416 s each on 16 vCPUs (AMD EPYC, Intel Xeon).", "r²SCAN relaxation of the stack in our DFT code, 10 runs (392 atoms): 257 to 1,077 s each on 16 vCPUs (AMD EPYC, Intel Xeon)."]}